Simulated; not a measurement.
{"subject": "Diffusion of one Pd adatom on diamond(111), with one H on each top C atom", "series": ["Adatoms on diamond(111), with one H on each top C atom, in which the adatom changes"], "substrate": "The cell has C₉₆H₃₂ and one adatom, in 10.06 × 10.06 Å at 120°, and is 22.3 Å high. The slab was cut from the bulk crystal, with 3 bilayers and an H-capped back. The lowest bilayer and its H are held. Its lattice constants are r²SCAN+rVV10's. The clean slab was relaxed in each semilocal method, also from one random shake, which found nothing lower by over 0.02 eV.", "method": {"r²SCAN+rVV10": "Plane-wave PAW in the DFT code, with a cutoff of 510 eV (the middle of a smooth one), 2 × 2 k-points centred on Γ, Gaussian smearing of 0.01 eV extrapolated to zero, and a dipole correction. Spin is collinear, with a free moment. Each site and saddle is converged to 0.03 eV/Å on DFT's own forces, and each saddle's DFT curvature along its path is negative or nearly zero, unless a doubt says otherwise. Forces had an SCF tolerance of 1e-6 eV an atom, which is looser than the default. Each energy had the default, and the program's search for lower electronic states.", "rev-vdW-DF2": "Converged in the same way in the same cell, with a cutoff of 510 eV. Its points began at r²SCAN+rVV10's, and it had no search of its own for other sites or paths.", "PBEsol": "Converged in the same way in the same cell, with a cutoff of 510 eV. Its points began at r²SCAN+rVV10's, and it had no search of its own for other sites or paths.", "HSE06+D3(BJ)": "Single points on r²SCAN+rVV10's structures, at 510 eV, with the search for lower electronic states. D3 has its published weights, under which its coefficients can jump along a path, so the barriers are HSE06's without it. Only each route's highest saddle was repeated.", "search": "The learned potential PET-MAD-S v1.6.0, corrected to this case's 12 r²SCAN+rVV10 points, proposed the structures. From 6 unlike places it found 2 sites and traced 2 paths between sites. Exchange with the surface's atoms isn't covered. Every energy here is DFT's, but which sites a saddle joins, and the stability of each point in other directions, rest on that corrected potential. Two uncorrected potentials also relaxed starts on and between the surface's caps. DFT tried 3 proposals of theirs, which gave no site under the lowest until then. Routes that stop at a minimum beneath the surface weren't sought.", "left_out": "The energies have no zero-point or thermal part, and no spin–orbit coupling. The cell is neutral, and the surface has no defects but those named."}, "known_errors": ["Against 87 measured barriers on flat faces, mostly of metals, r²SCAN+rVV10's median error is 26% (0.08 eV), more often too high than too low, which misses our mark of 20%. Between cases that share an adatom or a substrate and differ by over 0.1 eV, it has the right order in 169 of 186 pairs, with a mean error of 47% of the mean difference. The measurements have errors too, and those of different laboratories sometimes differ severalfold. Only 9 of them aren't on metals (Ge(001), Si(001), TiO2(110), graphene), and there the median error is 31% (0.09 eV), or 26% in PBEsol.", "Against 26 measured adsorption energies of metal atoms, nearly all on metals, r²SCAN+rVV10's median error is 26% (0.53 eV; always guessing the measured median gives 15%), and it binds too strongly in 21. That misses our mark of 10%.", "A harder search from other starts, begun on another potential, was made for 19 random cases of this sort (4 slower ones, on the less symmetric faces above all, had not ended, and may do worse). It changed 1 of 18 barriers by over 0.03 eV (+0.12 eV), and 3 more had a value in only one of the searches. Rearranged structures are only met by chance, and it met one over 0.1 eV below the usual search's lowest in 4 of those cases. In one its lowest site was 0.1 eV (3%) lower.", "Thicker or wider slabs of this sort weren't tried with an adatom."], "meanings": "An adsorption energy is from the clean slab and the free atom, and is negative where the atom binds. A barrier for hopping is the highest saddle on the lowest route that was found from the adatom's lowest site to a copy of it, less that site's energy. A structure counts as rearranged, and not as a site, if an atom of the slab has left its place, or if the adatom lies over 2 Å below where it would touch the slab from above (by covalent radii). Hydrogen isn't counted in that height, and at a site the hydrogens may have turned, and one may have left its atom, by up to 4.2 Å.", "doubts": ["Some of these results are doubtful; see the notes after them."], "energies_eV": {"barrier for hopping, in the easiest direction": {"r²SCAN+rVV10": 0.051, "rev-vdW-DF2": 0.044, "PBEsol": 0.063, "HSE06": 0.033}, "adsorption energy": {"r²SCAN+rVV10": -1.131, "rev-vdW-DF2": -0.95, "PBEsol": -1.137, "HSE06+D3(BJ)": -0.919}, "adsorption energy in a structure with a surface bond to H opened": {"r²SCAN+rVV10": -1.124, "rev-vdW-DF2": -0.891, "PBEsol": -1.178}}, "agreement_between_methods": ["The barrier for hopping spans 0.030 eV among these 4 methods, or 63% of their mean size.", "The adsorption energy spans 0.218 eV among these 4 methods, or 21% of their mean size.", "The adsorption energy in a structure with a surface bond to H opened spans 0.287 eV among these 3 methods, or 27% of their mean size.", "They agree on the sign of each energy that more than one of them gives."], "rates_per_second": {"about": "At 25, 100, 250 and 400 °C, for crossing one copy of that saddle from the site that its barrier counts from, by transition-state theory with no tunnelling or recrossing. Every method takes r²SCAN+rVV10's prefactors, which treat the adatom alone, on a held slab, as a quantum harmonic oscillator. The prefactors haven't been checked against measurements, and an error of 0.1 eV in a barrier changes a rate 49-fold at 25 °C and 5.6-fold at 400 °C.", "hopping, in the easiest direction": {"prefactor": "9.8e11, 9.8e11, 9.8e11, 9.8e11 (from vibrations of 1.2, 1.2 and 3.0 THz at the site, and 1.4 and 3.0 THz across the saddle)", "note": "The barrier is under 3 kT from 25 °C in r²SCAN+rVV10, rev-vdW-DF2, PBEsol and HSE06. The motion is then no longer by separate hops, and the rate is only a scale.", "r²SCAN+rVV10": "1.4e11, 2.0e11, 3.2e11, 4.1e11", "rev-vdW-DF2": "1.8e11, 2.5e11, 3.7e11, 4.6e11", "PBEsol": "8.5e10, 1.4e11, 2.4e11, 3.3e11", "HSE06": "2.7e11, 3.5e11, 4.7e11, 5.6e11", "fastest_over_slowest": "3.2, 2.5, 1.9, 1.7"}}, "routes_in_r²SCAN+rVV10": {"barrier for hopping, in the easiest direction": "Routes of this height span the whole plane. On the corrected potential one of them has 2 moves, of 1.5 and 1.4 Å, and advances by (-1.3, 2.2) Å."}, "sites_and_saddles_in_r²SCAN+rVV10": {"lowest site": {"nearest_neighbours_A": "3 H at 2.00, 3 C at 2.92", "height_over_the_clean_slab's_outermost_atom_A": 1.42, "most_displaced_atom_of_the_slab": "H, by 0.03 Å", "adatom's_Bader_charge_e": -0.04, "adatom's_Hirshfeld_moment_muB": 0.0, "highest_filled_and_lowest_empty_level_at_the_sampled_k_points_from_the_vacuum_eV": {"r²SCAN+rVV10": [-4.05, -2.34], "HSE06+D3(BJ)": [-4.45, -1.96]}, "atoms_around_the_adatom_A": "Pd 0.00 0.00 0.00; H 0.00 -1.43 -1.39; H 1.24 0.72 -1.39; H -1.24 0.72 -1.39; C 0.00 -1.44 -2.53; C 1.25 0.73 -2.53; C -1.26 0.73 -2.53; H 2.50 -1.44 -1.41; H -2.51 -1.44 -1.41; H 0.00 2.90 -1.41; C 1.26 -0.72 -3.01; C -1.26 -0.72 -3.01; C 0.00 1.46 -3.01; C 2.51 -1.45 -2.52; C -2.52 -1.45 -2.52; C 0.00 2.91 -2.52; H 1.26 -3.62 -1.41; H -1.26 -3.62 -1.41; H 3.77 0.73 -1.41; H 2.51 2.91 -1.41; H -3.77 0.73 -1.41; H -2.52 2.91 -1.41; C 0.00 -2.90 -3.00; C 2.51 1.46 -3.00; C -2.52 1.46 -3.00"}, "saddle of the hop": {"energy_over_the_lowest_site_eV": 0.051, "nearest_neighbours_A": "2 H at 1.93, 1 H at 2.32, 1 H at 2.87, 2 C at 2.88", "height_over_the_clean_slab's_outermost_atom_A": 1.45, "most_displaced_atom_of_the_slab": "H, by 0.04 Å", "adatom's_Bader_charge_e": -0.05, "adatom's_Hirshfeld_moment_muB": 0.0, "highest_filled_and_lowest_empty_level_at_the_sampled_k_points_from_the_vacuum_eV": {"r²SCAN+rVV10": [-4.05, -2.37], "HSE06+D3(BJ)": [-4.46, -1.99]}, "adatom's_rough_share_of_the_motion_along_the_path": 1.0, "atoms_around_the_adatom_A": "Pd 0.00 0.00 0.00; H -0.35 1.24 -1.43; H 0.91 -0.93 -1.43; H -1.58 -0.91 -1.44; H 2.15 1.24 -1.45; C -0.35 1.25 -2.57; C 0.91 -0.93 -2.57; C -0.35 -0.21 -3.05; C -1.60 -0.93 -2.56; H -2.86 1.24 -1.45; H -0.35 -3.10 -1.45; C 2.16 1.25 -2.56; C 0.91 1.97 -3.04; C 2.17 -0.21 -3.04; H 0.91 3.42 -1.45; H 3.42 -0.93 -1.45; C -1.61 1.97 -3.04; C 0.91 -2.38 -3.04; C -2.86 1.25 -2.56; C -0.35 -3.11 -2.56; H -1.61 3.42 -1.45; H 2.16 -3.11 -1.45; C -2.86 -0.21 -3.04; C -1.61 -2.38 -3.04"}, "structure with a surface bond to H opened": {"found": "Apart from the search, by a relaxation that began with the atom inside such a bond. Here one C–H bond has gone from 1.10 to 2.69 Å, with that H 1.54 Å from the adatom. Any other method relaxed this structure.", "nearest_neighbours_A": "1 H at 1.54, 1 C at 2.04", "height_over_the_clean_slab's_outermost_atom_A": 0.86, "most_displaced_atom_of_the_slab": "H, by 1.69 Å, with its neighbours 1 Pd at 1.54 Å", "adatom's_Hirshfeld_moment_muB": 0.0, "atoms_around_the_adatom_A": "Pd 0.00 0.00 0.00; H 0.49 1.36 0.52; C 0.17 0.45 -1.98; H -1.11 -1.74 -0.85; H 1.45 -1.73 -0.87; H -2.35 0.46 -0.86; C 0.18 -1.00 -2.46; C -1.09 -1.72 -1.97; H 2.69 0.45 -0.86; C -1.08 1.18 -2.44; H -1.09 2.63 -0.86; C 1.44 -1.73 -1.98; C 1.43 1.18 -2.43; C -2.35 0.45 -1.97; H 1.44 2.64 -0.86; C 2.69 0.45 -1.96; C -1.09 2.63 -1.96; C -2.35 -1.00 -2.45; C 1.43 2.64 -1.96; C 2.69 -1.00 -2.46; H 0.18 -3.90 -0.86; H -3.60 -1.73 -0.86; C 0.17 -1.00 -4.01; C -1.08 -3.18 -2.45; C 0.17 3.36 -2.45"}}, "clean_surface": {"band_edges_on_a_Γ_centred_3x3_mesh_from_the_vacuum_eV": {"r²SCAN+rVV10": [-3.81, -0.71], "HSE06+D3(BJ)": [-4.24, -0.72]}, "the_same_at_the_k_points_of_the_adatom's_runs,_which_can_miss_the_edges": {"r²SCAN+rVV10": [-3.81, -0.7], "HSE06+D3(BJ)": [-4.24, -0.72]}}, "free_atom": {"moment_muB": {"r²SCAN+rVV10": 0.0, "rev-vdW-DF2": 0.0, "PBEsol": 0.0, "HSE06+D3(BJ)": 0.0}}, "notes_on_the_results": {"doubts": ["The search's lowest site opens no bond of the surface's caps. A separate start, with the atom inside one of the surface's bonds to H, ended with one C–H bond open, 0.01 eV higher in r²SCAN+rVV10. That is only a local minimum, and other such structures, which can be far lower, weren't sought.", "For the lowest site and saddle of the hop, the program warned in HSE06+D3(BJ) that D3's coefficients switch near this geometry, which affects the adsorption energy."]}, "run_times": ["r²SCAN+rVV10 relaxation of a clean slab (128 atoms): 45 s on 16 vCPUs (AMD EPYC).", "search for sites and paths on the learned potential PET-MAD-S v1.6.0 (129 atoms): 108 s on 16 vCPUs (AMD EPYC).", "r²SCAN+rVV10 single points that steer the search in the DFT code, 6 runs (129 atoms): 11 to 17 s each on one H100.", "search for sites and paths on the learned potential PET-MAD-S v1.6.0, corrected to the DFT points so far, 3 runs (129 atoms): 117 to 183 s each on 16 vCPUs (AMD EPYC).", "r²SCAN+rVV10 points that settle a minimum, and its search for lower states, in the DFT code, 6 runs (129 atoms): 31 to 56 s each on one H100.", "r²SCAN+rVV10 points that settle a saddle, and its search for lower states, in the DFT code (129 atoms): 32 s on one H100.", "search for sites between the caps, on the learned potential PET-MAD-S v1.6.0 (129 atoms): 68 s on 16 vCPUs (AMD EPYC).", "search for sites between the caps, on the learned potential PET-OMat-S v1.0.0 (129 atoms): 92 s on 16 vCPUs (AMD EPYC).", "r²SCAN+rVV10 single point of a clean slab, with the search for lower states, in the DFT code (128 atoms): 45 s on 16 vCPUs (AMD EPYC).", "r²SCAN+rVV10 states of a free atom in the DFT code (1 atoms): 108 s on 8 vCPUs (AMD EPYC).", "r²SCAN+rVV10 single point of a clean slab, for its band edges, in the DFT code (128 atoms): 9 s on one H200.", "rev-vdW-DF2 relaxation of a clean slab, 2 runs (128 atoms): 20 to 63 s each on 16 vCPUs (AMD EPYC).", "rev-vdW-DF2 points that settle a minimum, and its search for lower states, in the DFT code, 3 runs (129 atoms): 27 to 42 s each on one H100.", "PBEsol relaxation of a clean slab, 2 runs (128 atoms): 10 to 36 s each on 16 vCPUs (AMD EPYC).", "PBEsol points that settle a minimum, and its search for lower states, in the DFT code, 3 runs (129 atoms): 26 to 42 s each on one H100.", "r²SCAN+rVV10 single points for the adatom's vibrations in the DFT code, 2 runs (129 atoms): 15 to 21 s each on one H100.", "rev-vdW-DF2 single point of a clean slab, with the search for lower states, in the DFT code (128 atoms): 54 s on 16 vCPUs (AMD EPYC).", "rev-vdW-DF2 states of a free atom in the DFT code (1 atoms): 38 s on 8 vCPUs (AMD EPYC).", "rev-vdW-DF2 points that settle a saddle, and its search for lower states, in the DFT code (129 atoms): 31 s on one H100.", "PBEsol single point of a clean slab, with the search for lower states, in the DFT code (128 atoms): 37 s on 16 vCPUs (AMD EPYC).", "PBEsol states of a free atom in the DFT code (1 atoms): 21 s on 8 vCPUs (AMD EPYC).", "PBEsol points that settle a saddle, and its search for lower states, in the DFT code (129 atoms): 29 s on one H100.", "HSE06+D3(BJ) single point of a clean slab, with the search for lower states, in the DFT code (128 atoms): 29 s on one H200.", "HSE06+D3(BJ) states of a free atom in the DFT code (1 atoms): 50 s on 8 vCPUs (Intel Xeon).", "HSE06+D3(BJ) single point of a clean slab, for its band edges, in the DFT code (128 atoms): 12 s on one H200.", "HSE06+D3(BJ) single points, with the search for lower states, in the DFT code (129 atoms): 41 s on one H100."]}